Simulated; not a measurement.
{"formula": "PbHg2O2(SO4)", "space_group": "P-1", "property": "orbital make-up of the electronic states", "method": {"name": "r²SCAN, with Löwdin's projections of the states", "program": "our DFT code", "known_error": "In our tests on 61 crystals, our DFT code and VASP agreed within 0.05 eV on a centre and 1 point on a share nine times in ten, but another choice of orbitals often changes a share by 10 to 60% of itself, and typically moves a centre by 0.1 eV, or by 0.3 for an early metal's d and 0.7 for a metal's p."}, "notes": ["Our DFT code projects the states on free atoms' orbitals, made orthogonal by Löwdin's method, and our own script averages over energy, so counts and shares are approximate.", "A shell's centre is the mean energy of the middle 80% of its filled states, over all its element's atoms, and its marks are the means around their 10% and 90% points. Its count includes its share of the bonds, so a formally empty shell has one too.", "What a shell has below the lowest energy that is counted, as in the 2s bands of N, O and F, is left out, so its count can be short.", "Energies are from the valence-band top, and states are counted down to −12 eV, or −17 for Pb 6s and Hg 5d. A shell may have gaps between its marks, so its centre is a mean and needn't be a level. Weight in a distant band can pull a mark far out, and the centre too.", "The shares of the highest filled and the lowest empty state are means over any states that are degenerate with them. Those within 0.3 eV can differ, since a flatter band nearby can outweigh that state.", "These states are calculated without spin–orbit coupling, which would split Hg 5d and Pb 6p.", "The remaining notes are on the crystal's structure and ground state.", "The gap in r²SCAN is typically 20 to 30% too narrow, by our tests."], "caution": "Some of these results are doubtful; see the notes after them.", "structure": {"cell": {"a": 6.755, "b": 7.52, "c": 7.794, "alpha": 73.56, "beta": 62.99, "gamma": 65.01}, "sites": [["Pb", "2i", 0.1933, 0.3723, 0.2406], ["Hg", "2i", 0.215, 0.8519, 0.3075], ["Hg", "2i", 0.2971, 0.1328, 0.6913], ["S", "2i", 0.3053, 0.6271, 0.7839], ["O", "2i", 0.0208, 0.2873, 0.6073], ["O", "2i", 0.1241, 0.7763, 0.7086], ["O", "2i", 0.2928, 0.6936, 0.9512], ["O", "2i", 0.264, 0.4362, 0.843], ["O", "2i", 0.4155, 0.0165, 0.2431], ["O", "2i", 0.455, 0.3965, 0.3729]], "relaxed_in": "r²SCAN", "starting_structure": "a calculated one from the Open Quantum Materials Database"}, "values": {"filled_shells": {"Pb 6s": {"electrons_per_atom": 1.9, "centre_eV": -5.01, "lower_mark_eV": -7.7, "upper_mark_eV": -0.4}, "Pb 6p": {"electrons_per_atom": 0.8, "centre_eV": -3.59, "lower_mark_eV": -7.5, "upper_mark_eV": -1.1}, "Hg 5d": {"electrons_per_atom": 9.7, "centre_eV": -5.39, "lower_mark_eV": -6.7, "upper_mark_eV": -3.6}, "S 3p": {"electrons_per_atom": 1.2, "centre_eV": -6.33, "lower_mark_eV": -6.9, "upper_mark_eV": -4.1}, "O 2p": {"electrons_per_atom": 4.9, "centre_eV": -2.91, "lower_mark_eV": -6.9, "upper_mark_eV": -0.7}}, "shares_within_0.3_eV_of_the_valence_band_top_percent": {"O 2p": 71, "Pb 6s": 16, "Hg 5d": 7, "Pb 6p": 3, "the rest": 4}, "shares_within_0.3_eV_of_the_conduction_band_bottom_percent": {"O 2p": 26, "Pb 6p": 14, "Hg 5d": 9, "Pb 6s": 2, "the rest": 48}, "shares_of_the_highest_filled_state_percent": {"O 2p": 67, "Pb 6s": 17, "Hg 5d": 9, "Pb 6p": 4, "the rest": 4}, "shares_of_the_lowest_empty_state_percent": {"O 2p": 27, "Pb 6p": 16, "Hg 5d": 10, "Pb 6s": 1, "the rest": 45}}, "ground_state": {"method": "r²SCAN", "program": "our DFT code", "energy_above_hull_meV_per_atom": 1, "magnetic_order": "none"}, "notes_on_the_results": {"notes": ["The rest of the states lies in shells that aren't named, such as most elements' outer s, or in no orbital, as between the atoms. At the conduction-band bottom it is so large that the named shells are a poor description. Most metals' empty p shells aren't projected on, so their neighbours' counts and shares take in part of that weight.", "The remaining notes are on the crystal's structure and ground state.", "The crystal's relaxation moved far from the starting structure."]}, "run_times": {"this_property": ["Our DFT code, r²SCAN single point with density of states (20 atoms, 80 k-points, 640-point k-mesh for the density of states): 2.3 min on 16 vCPUs (Intel Xeon)."]}}